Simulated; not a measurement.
{"formula": "Ba4SbBr3", "space_group": "P2/c", "property": "band gap", "method": {"name": "HSE06, without phonons or spin–orbit coupling, but for the values that name the coupling", "program": "dft", "known_error": "In our tests HSE06 closed several narrow gaps, of up to 0.3 eV, and an optical one of 0.75 eV. A zero can also be false where the real crystal has a lower symmetry."}, "notes": ["The calculation keeps the crystal's symmetry, so it could miss a gap that needs orbitals or charges to order, or atoms to pair."], "values": {"band_gap_eV": 0.0, "band_gap_with_spin_orbit_eV": 0.0}, "structure": {"cell": {"a": 8.161, "b": 9.51, "c": 8.303, "beta": 109.64}, "sites": [["Ba", "4g", 0.2458, 0.1226, 0.4979], ["Ba", "4g", 0.2518, 0.3785, 1.0012], ["Sb", "2e", 0, 0.8662, 0.25], ["Br", "2e", 0, 0.3762, 0.25], ["Br", "2f", 0.5, 0.126, 0.25], ["Br", "2f", 0.5, 0.6283, 0.25]], "relaxed_in": "r²SCAN+rVV10", "starting_structure": "a calculated one from the Alexandria database"}, "ground_state": {"method": "r²SCAN+rVV10", "program": "dft", "energy_above_hull_meV_per_atom": 29, "band_gap_eV": 0.0, "band_gap_with_spin_orbit_eV": 0.0, "magnetic_order": "none"}, "notes_on_the_results": {"notes": ["When HSE06 is made self-consistent with spin–orbit coupling, there is still no gap."]}, "run_times": {"this_property": ["HSE06 single point with band energies (16 atoms, 24 k-points, bands at 13 k-points): 36 s on 32 vCPUs (AMD EPYC).", "r²SCAN+SOC single point with band energies (16 atoms, 48 k-points, with a search for the band edges over many further k-points): 79 s on 16 vCPUs (AMD EPYC).", "HSE06+SOC single point with band energies (16 atoms, 24 k-points, bands at 5 k-points): 8.9 min on 16 vCPUs (Intel Xeon).", "r²SCAN single point (16 atoms, 16 k-points): 10 s on 4 vCPUs (AMD EPYC).", "r²SCAN single point (16 atoms, 144 k-points): 13 s on 16 vCPUs (AMD EPYC).", "r²SCAN single point with band energies (16 atoms, 72 k-points, bands at 147 k-points): 59 s on 16 vCPUs (Intel Xeon).", "Together these used 3.4 vCPU-hours."]}}